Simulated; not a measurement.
{"formula": "Li3FeN2", "space_group": "Ibam", "property": "electronic permittivity and Born charges", "method": {"name": "HSE06 perturbation theory, with the ions held, on the structure from r²SCAN, in its magnetic order and averaged over that order's domains", "program": "dft", "known_error": "In our tests of HSE06 on 15 magnetic insulators, beside four in which it gave no value or didn't finish, the electronic permittivity was typically 6% from the measured one, and no crystal's mean error was much over 10%, except in two compounds of Eu, whose values were 20 and 51% too high."}, "notes": ["The indices and the reflectance, at normal incidence, hold well below the gap and above the vibrations, and the polarisability is by Clausius and Mossotti's relation. A single permittivity is a mean over directions, and the single index and the reflectance follow from the mean electronic permittivity. The principal indices are listed lowest first, and the birefringence is their spread.", "Tensors have x along a and y in the plane of a and b, and a Born tensor is that of the atom at its site's listed position, with a row for each direction of the field. An element's sites are numbered in the structure's order.", "The structure's stability wasn't tested in HSE06.", "The remaining notes are on the crystal's structure and ground state.", "r²SCAN can choose the wrong magnetic order, or give one to a crystal that really has none."], "caution": "The crystal's structure or ground state is in some doubt; see the notes after the results.", "values": {"electronic_permittivity": 5.55, "refractive_index": 2.36, "principal_refractive_indices": [2.176, 2.192, 2.669], "birefringence": 0.493, "reflectance_below_the_gap": 0.163, "electronic_polarisability_Å3_per_formula_unit": 7.92, "electronic_permittivity_tensor": [[4.81, 0, 0], [0, 4.73, 0], [0, 0, 7.13]], "born_charges_e": [{"site": "Li1", "mean": 0.82, "tensor": [[1.28, 0, 0], [0, 0.38, 0], [0, 0, 0.78]]}, {"site": "Li2", "mean": 1.03, "tensor": [[0.91, 0, 0.31], [0, 1.35, 0], [0.04, 0, 0.84]]}, {"site": "Fe", "mean": 1.64, "tensor": [[1.39, 0, 0], [0, 1.33, 0], [0, 0, 2.2]]}, {"site": "N", "mean": -2.26, "tensor": [[-2.25, 0.78, 0], [0.74, -2.2, 0], [0, 0, -2.34]]}]}, "structure": {"cell": {"a": 4.828, "b": 9.579, "c": 4.758}, "sites": [["Li", "4a", 0, 0, 0.25], ["Li", "8g", 0, 0.2409, 0.25], ["Fe", "4b", 0.5, 0, 0.25], ["N", "8j", 0.2253, 0.3851, 0]], "relaxed_in": "r²SCAN", "starting_structure": "a calculated one from the Materials Project"}, "ground_state": {"method": "r²SCAN", "program": "dft", "energy_above_hull_meV_per_atom": 0, "magnetic_order": "antiferromagnetic"}, "notes_on_the_results": {"notes": ["The remaining notes are on the crystal's structure and ground state.", "The crystal's relaxation began in space group C2/m with 12 atoms in the primitive cell, and ended within 0.03 Å of the higher symmetry of space group Ibam.", "Without a U, the gap in r²SCAN of a compound with moments on an open d shell can be several times too narrow."]}, "run_times": {"this_property": ["HSE06 single point (24 atoms, 24 k-points, spin-polarised): 19 s on 16 vCPUs (AMD EPYC).", "HSE06 DFPT permittivity and Born charges with their ground state (24 atoms, 24 k-points, further k-points of its own for the field's response, spin-polarised): 3.2 min on 32 vCPUs (AMD EPYC).", "Together these used 1.8 vCPU-hours."]}}